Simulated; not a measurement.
{"formula": "ScHfZr2P4", "space_group": "P2/m", "property": "relaxed structure and formation energy", "method": {"name": "r²SCAN", "program": "dft", "known_error": "On compounds other than oxides and halides in our tests, it missed measured formation enthalpies by 0.06 eV per atom and volumes by 1.6% on average. Its competing phases and elements may have used any of our builds. Put on one zero, their energies agreed within 0.13 meV per atom in nine of ten, but about one magnetic run in fifty ended in another state."}, "notes": ["A learned potential took the relaxation's first steps, and DFT finished it. No distortion of lower symmetry was looked for, except any that an order of spins or orbitals brings, so the crystal may be unstable against one.", "The values with spin–orbit coupling rest on a further run, with no atom moved. All the others leave it out.", "The hull is built from a list of measured and predicted phases of these elements, in the same method. Most of those were relaxed by a learned potential and then loosely by DFT, which in a few left the potential's cell as it was.", "In our tests the cohesive energies of 22 transition metals missed by 0.4 eV per atom on average, and a compound carries its elements' errors in proportion.", "The states at the Fermi level are averaged over about 0.1 eV.", "A label such as Zr1 counts that element's sites, in the structure's order.", "Our list of phases has no other structure of this formula, so none was compared."], "values": {"formation_energy_eV_per_atom": -1.542, "energy_above_hull_meV_per_atom": 29, "cohesive_energy_eV_per_atom": 5.96, "band_gap_eV": 0.0, "states_at_fermi_level_per_eV_per_atom": 0.4, "unenhanced_sommerfeld_coefficient_mJ_per_K2_per_mol_of_atoms": 0.93, "density_g_per_cm3": 5.99, "volume_Å3_per_atom": 18.36, "magnetic_order": "none", "formation_energy_with_spin_orbit_eV_per_atom": -1.541, "band_gap_with_spin_orbit_eV": 0.0, "states_at_fermi_level_with_spin_orbit_per_eV_per_atom": 0.4, "dimensions_of_bonding": 3, "is_polar": false, "nearest_neighbours_Å": {"Hf–P": 2.62, "Sc–P": 2.63, "Zr–P": 2.65}, "neighbours": {"Sc": "6 P at 2.63 Å, 2 Sc at 3.73 Å, 4 Hf at 3.73 Å and 6 Zr (4 at 3.73 and 2 at 3.74 Å) [ScP₆ octahedron]", "Hf": "6 P at 2.62 Å, 2 Hf at 3.73 Å, 4 Sc at 3.73 Å and 6 Zr (4 at 3.73 and 2 at 3.74 Å) [HfP₆ octahedron]", "Zr1": "6 P at 2.65 Å, 6 Zr at 3.73 Å, 4 Sc at 3.73 Å and 2 Hf at 3.74 Å [ZrP₆ octahedron]", "Zr2": "6 P at 2.65 Å, 6 Zr at 3.73 Å, 4 Hf at 3.73 Å and 2 Sc at 3.74 Å [ZrP₆ octahedron]", "P1": "2 Hf at 2.62 Å, 1 Sc at 2.63 Å and 3 Zr at 2.65 Å", "P2": "1 Hf at 2.62 Å, 2 Sc at 2.63 Å and 3 Zr at 2.65 Å"}, "lowest_mixture_of_other_formulas": [{"formula": "ZrP", "space_group": "P6_3/mmc", "share_of_atoms": 0.375, "formation_energy_eV_per_atom": -1.557, "structure_is_from": "the Materials Project"}, {"formula": "Sc2HfP3", "space_group": "C2/m", "share_of_atoms": 0.375, "formation_energy_eV_per_atom": -1.633, "structure_is_from": "Alexandria"}, {"formula": "HfZrP2", "space_group": "P6_3mc", "share_of_atoms": 0.25, "formation_energy_eV_per_atom": -1.501, "structure_is_from": "OQMD"}], "energy_above_that_mixture_meV_per_atom": 29}, "structure": {"cell": {"a": 6.459, "b": 3.727, "c": 6.467, "beta": 109.37}, "sites": [["Sc", "1a", 0, 0, 0], ["Hf", "1e", 0.5, 0.5, 0], ["Zr", "1f", 0, 0.5, 0.5], ["Zr", "1g", 0.5, 0, 0.5], ["P", "2m", 0.2522, 0, 0.7539], ["P", "2n", 0.25, 0.5, 0.2469]], "relaxed_in": "r²SCAN", "before_relaxation": {"source": "a calculated one from the Alexandria database", "space_group": "P2/m", "cell": {"a": 6.466, "b": 3.729, "c": 6.478, "beta": 109.46}, "sites": [["Sc", "1a", 0, 0, 0], ["Hf", "1e", 0.5, 0.5, 0], ["Zr", "1f", 0, 0.5, 0.5], ["Zr", "1g", 0.5, 0, 0.5], ["P", "2m", 0.2519, 0, 0.7543], ["P", "2n", 0.2493, 0.5, 0.2461]]}}, "notes_on_the_results": {"notes": ["Through its 6 P, Sc shares edges with 2 Sc, 4 Hf and 6 Zr, and corners with 6 Zr. Through its 6 P, Hf shares edges with 4 Sc, 2 Hf and 6 Zr, and corners with 6 Zr. Through its 6 P, Zr1 shares edges with 4 Sc, 2 Hf and 6 Zr, and corners with 6 Hf. Through its 6 P, Zr2 shares edges with 2 Sc, 4 Hf and 6 Zr, and corners with 6 Sc.", "The formation energy is relative to hcp Sc (ferromagnetic in r²SCAN, unlike the real metal; the moments lower that metal by about 40 meV per Sc atom), hcp Hf, ω-Zr (lower in r²SCAN than its usual form) and black P (measured enthalpies usually start from red P or else from white P, which lies higher).", "No lower state came from starting with parallel or opposed spins."]}, "run_times": {"relaxation_and_ground_state": ["The learned potential PET-MAD, first guess at the structure, which DFT may not use (8 atoms): 10 s on 4 vCPUs (Intel Xeon).", "r²SCAN single point, 8 runs (8 atoms): from 11 s (240 k-points, light settings) to 18 s (240 k-points, spin-polarised, light settings) on 4 vCPUs (AMD EPYC), summing to 1.9 min.", "r²SCAN single point, 5 runs: from 7 s (8 atoms, 616 k-points) to 20 s (16 atoms, 120 k-points, spin-polarised, light settings) on 16 vCPUs (AMD EPYC), summing to 72 s.", "r²SCAN relaxation (8 atoms, 250 k-points, 4 steps): 11 s on 16 vCPUs (AMD EPYC).", "r²SCAN single point with band energies (8 atoms, 288 k-points, bands at 414 k-points): 15 s on 16 vCPUs (AMD EPYC).", "r²SCAN single point with density of states (8 atoms, 128 k-points, 1,024-point k-mesh for the density of states): 8 s on 16 vCPUs (AMD EPYC).", "r²SCAN+SOC single point with density of states (8 atoms, 128 k-points, 1,024-point k-mesh for the density of states): 25 s on 16 vCPUs (AMD EPYC).", "Together these used 43 vCPU-minutes."]}}